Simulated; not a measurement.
{"formula": "LiGaO2", "space_group": "R-3m", "property": "electronic permittivity and Born charges", "method": {"name": "HSE06 perturbation theory, with the ions held, on the structure from r²SCAN", "program": "dft", "known_error": "In our tests of HSE06 on 19 crystals without moments, the electronic permittivity was typically 2% from the measured one, and at worst 35% too low."}, "notes": ["The indices and the reflectance, at normal incidence, hold well below the gap and above the vibrations, and the polarisability is by Clausius and Mossotti's relation. A single permittivity is a mean over directions, and the single index and the reflectance follow from the mean electronic permittivity. The principal indices are listed lowest first, and the birefringence is their spread.", "Tensors have x along a and y in the plane of a and b, and a Born tensor is that of the atom at its site's listed position, with a row for each direction of the field.", "The structure's stability wasn't tested in HSE06.", "The remaining notes are on the crystal's structure and ground state.", "The measured crystal that matches it was made under high pressure, and may be only metastable at normal pressure.", "A real form can lie above another if it is made at high pressure or temperature. DFT can also misrank two forms, as r²SCAN puts rutile above anatase, and hcp Co above bcc.", "The gap in r²SCAN is typically 20 to 30% too narrow, by our tests."], "structure": {"cell": {"a": 2.908, "c": 14.408}, "sites": [["Li", "3a", 0, 0, 0], ["Ga", "3b", 0, 0, 0.5], ["O", "6c", 0, 0, 0.2415]], "relaxed_in": "r²SCAN", "starting_structure": "a measured one from the Crystallography Open Database"}, "values": {"electronic_permittivity": 3.38, "refractive_index": 1.84, "principal_refractive_indices": [1.745, 1.885, 1.885], "birefringence": 0.14, "reflectance_below_the_gap": 0.087, "electronic_polarisability_Å3_per_formula_unit": 3.72, "electronic_permittivity_tensor": [[3.55, 0, 0], [0, 3.55, 0], [0, 0, 3.05]], "born_charges_e": [{"site": "Li", "mean": 1.19, "tensor": [[1.07, 0, 0], [0, 1.07, 0], [0, 0, 1.43]]}, {"site": "Ga", "mean": 2.97, "tensor": [[3.38, 0, 0], [0, 3.38, 0], [0, 0, 2.14]]}, {"site": "O", "mean": -2.08, "tensor": [[-2.22, 0, 0], [0, -2.22, 0], [0, 0, -1.78]]}]}, "measured": ["Measured on LiGaO2 (Pna21): electronic permittivity 3.05 (along a).", "Measured on LiGaO2 (Pna21): electronic permittivity 3.02 (along c, by spectroscopic ellipsometry).", "Measured on LiGaO2 (Pna21): electronic permittivity 3.017 (along c, ellipsometry).", "Measured on LiGaO2 (Pna21): refractive index 1.7791 (single crystal, at 500 nm, greatest principal value).", "Measured on LiGaO2 (Pna21): refractive index 1.7835 (single crystal, at 470 nm, middle principal value).", "Measured on LiGaO2 (Pna21): refractive index 1.7702 (single crystal, at 410 nm, least principal value)."], "ground_state": {"method": "r²SCAN", "program": "dft", "energy_above_hull_meV_per_atom": 38, "magnetic_order": "none"}, "notes_on_the_results": {"notes": ["The remaining notes are on the crystal's structure and ground state.", "The crystal lies 38 meV per atom above another structure of this formula, a measured one (COD 1526802) in space group Pna2_1."]}, "run_times": {"this_property": ["HSE06 single point (4 atoms, 64 k-points): 5 s on 16 vCPUs (Intel Xeon).", "HSE06 DFPT permittivity and Born charges with their ground state (4 atoms, 64 k-points, further k-points of its own for the field's response): 9 s on 16 vCPUs (Intel Xeon).", "Together these used 3.7 vCPU-minutes."]}}